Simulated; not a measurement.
{"formula": "Ag2MgAlTe4", "space_group": "I-4", "property": "plasma frequency and Fermi velocity", "method": {"name": "r²SCAN+rVV10", "program": "The DFT code and BoltzTraP2 26.3.1", "known_error": "In our tests on 28 metals, its plasma frequencies missed the measured ones by 13% in the median and were mostly too high, most of all in the magnets Fe and FeSn, at 1.7 and 2.6 times the measured."}, "notes": ["BoltzTraP2 interpolated the bands from 130 irreducible k-points. The sums over the Fermi surface are at 300 K, without spin–orbit coupling. The plasma frequency is Drude's, unscreened. All electrons are taken to have one mean free path λ, which isn't calculated. Correlations that make electrons heavier are left out."], "values": {"plasma_frequency_eV": 2.04, "rms_fermi_velocity_1e5_m_per_s": 2.28, "resistivity_times_mean_free_path_1e-16_ohm_m2": 31.2, "lowest_plasma_frequency_eV": 2.0, "highest_plasma_frequency_eV": 2.11, "resistivity_times_mean_free_path_along_best_axis_1e-16_ohm_m2": 29.8, "resistivity_times_mean_free_path_along_worst_axis_1e-16_ohm_m2": 34.3}, "structure": {"cell": {"a": 6.362, "c": 12.329}, "sites": [["Ag", "2a", 0, 0, 0], ["Ag", "2c", 0, 0.5, 0.25], ["Mg", "2b", 0, 0, 0.5], ["Al", "2d", 0, 0.5, 0.75], ["Te", "8g", 0.2382, 0.2577, 0.8703]], "relaxed_in": "r²SCAN+rVV10", "starting_structure": "a calculated one from the Alexandria database"}, "ground_state": {"method": "r²SCAN+rVV10", "program": "dft", "energy_above_hull_meV_per_atom": 80, "magnetic_order": "none"}, "notes_on_the_results": {"notes": ["The plasma frequency is 2.00 eV in the ab plane and 2.11 along c, with a root mean square of 2.04. On their own k-mesh, these sums have 0.95 states per eV and atom at the Fermi level.", "The resistivity times λ is 29.8 × 10⁻¹⁶ Ω m² in the ab plane and 34.3 along c, with a harmonic mean of 31.2."]}, "run_times": {"this_property": ["r²SCAN+rVV10 single point with band energies, 3 runs (8 atoms, 200 k-points): from 12 s (bands at 49 k-points) to 30 s (bands at 320 k-points) on 16 vCPUs (AMD EPYC), summing to 57 s.", "BoltzTraP2, band interpolation and Boltzmann transport, 2 runs (8 atoms, 3 bands): 2 s (49 irreducible k-points) and 4 s (130 irreducible k-points) on 4 vCPUs (AMD EPYC).", "Together these used 16 vCPU-minutes."]}}